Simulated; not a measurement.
{"formula": "CsSrUCl6", "space_group": "P-31c", "property": "electric field gradients and quadrupole couplings", "method": {"name": "r²SCAN+U (U = 1 eV on uranium)", "program": "dft", "known_error": "In our tests on 74 crystals, none a known magnet or with a U, 83 quadrupole couplings lay typically 10% from the measured ones, but small ones can be far off, and in four salts with nearly degenerate d orbitals Fe's Mössbauer splittings were mostly 1.6 to 3 times too large."}, "notes": ["The gradients are for atoms at rest. Vzz is the tensor's principal value of largest size. A coupling is the size of eQVzz/h, for the isotope's tabulated quadrupole moment Q (Stone, IAEA, INDC(NDS)-0833, 2021).", "Spin–orbit coupling is left out, which can move the gradients at and beside U. In our tests it moved some heavy elements' by next to nothing, and Bi's in Bi₂Se₃ by over half.", "The gradients are those of the magnetic state, whose order, uneven filling of the orbitals or slight distortion can give a site a gradient or an asymmetry that the structure's symmetry forbids. Where it makes a site's atoms differ, the largest is given. An NQR line leaves out the hyperfine field of that order, which would split it.", "The remaining notes are on the crystal's structure and ground state.", "The ground state's moments on uranium are the spins alone, without the orbital moments that spin–orbit coupling brings. The real moments on uranium, and their order, may be quite different, or they may vanish.", "In our tests on UO₂, CeO₂ and CeF₃, the gap in r²SCAN+U was about 1 to 3 eV too narrow (against the measured gaps in Chen and Kaltsoyannis, J. Phys. Chem. C 126, 11426, 2022; Lukens et al., Chemical Science, 2023; and Itoh et al., Journal of Luminescence, 2009).", "With spin–orbit coupling a gap in r²SCAN+U is usually too narrow, so it needn't be nearer the real one than the gap without.", "r²SCAN+U can choose the wrong magnetic order, or give one to a crystal that really has none."], "caution": "Some of these results are doubtful; see the notes after them.", "structure": {"cell": {"a": 7.535, "c": 14.601}, "sites": [["Cs", "2b", 0, 0, 0], ["Sr", "2c", "1/3", "2/3", 0.25], ["U", "2d", "2/3", "1/3", 0.25], ["Cl", "12i", 0.0117, 0.3829, 0.6425]], "relaxed_in": "r²SCAN+U (U = 1 eV on uranium)", "starting_structure": "a calculated one from the Alexandria database"}, "values": {"sites": {"Cs": {"Vzz_1e21_V_per_m2": -0.46, "asymmetry": 0.0, "isotope": "133Cs", "quadrupole_coupling_size_MHz": 0.038, "highest_NQR_line_MHz": 0.008}, "Sr": {"Vzz_1e21_V_per_m2": 1.38, "asymmetry": 0.0, "isotope": "87Sr", "quadrupole_coupling_size_MHz": 10.2, "highest_NQR_line_MHz": 1.7}, "U": {"Vzz_1e21_V_per_m2": null}, "Cl": {"Vzz_1e21_V_per_m2": -2.49, "asymmetry": 0.93, "Vzz_axis": "at 86° to its shortest bond (to U)", "isotope": "35Cl", "quadrupole_coupling_size_MHz": 4.91, "highest_NQR_line_MHz": 2.79}}}, "ground_state": {"method": "r²SCAN+U", "program": "dft", "energy_above_hull_meV_per_atom": 40, "magnetic_order": "ferromagnetic", "kind_of_order_is_decided_in_this_method": false}, "notes_on_the_results": {"notes": ["In 10²¹ V/m², Vzz comes out as +2.12 (asymmetry 0.00) at U. That isn't given as a value, since the f shell may be partly filled, and this calculation can't be relied on for which of its orbitals are filled.", "By Löwdin's projections, Cl's p orbital along the axis of Vzz holds 1.87 electrons, and the two across it 1.80 each on average. These counts move charge from anions to cations, so they compare only between sites with like neighbours, and to about 0.03 electron. In our tests an imbalance of under 0.2 electron followed the gradient poorly.", "Where the asymmetry is near 1, Vzz's sign and axis say little.", "The remaining notes are on the crystal's structure and ground state.", "The magnetic order is undecided, since the lowest states are too close to rank with confidence. The spins lie 7.5 Å or more apart and hardly couple, so they would be paramagnetic at all but the lowest temperatures.", "The electrons with a U may settle in several states, and this is the lowest that a search found in this cell."]}, "run_times": {"this_property": ["r²SCAN+U single point with electric field gradients (18 atoms, 75 k-points, spin-polarised): 31 s on 16 vCPUs (Intel Xeon).", "r²SCAN+U single point (18 atoms, 75 k-points, spin-polarised): 31 s on 16 vCPUs (Intel Xeon).", "Together these used 17 vCPU-minutes."]}}